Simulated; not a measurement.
{"formula": "K2TlAl3F12", "space_group": "R-3m", "property": "orbital make-up of the electronic states", "method": {"name": "r²SCAN, with Löwdin's projections of the states", "program": "our DFT code", "known_error": "In our tests on 61 crystals, our DFT code and VASP agreed within 0.05 eV on a centre and 1 point on a share nine times in ten, but another choice of orbitals often changes a share by 10 to 60% of itself, and typically moves a centre by 0.1 eV, or by 0.3 for an early metal's d and 0.7 for a metal's p."}, "notes": ["Our DFT code projects the states on free atoms' orbitals, made orthogonal by Löwdin's method, and our own script averages over energy, so counts and shares are approximate.", "A shell's centre is the mean energy of the middle 80% of its filled states, over all its element's atoms, and its marks are the means around their 10% and 90% points. Its count includes its share of the bonds, so a formally empty shell has one too.", "What a shell has below the lowest energy that is counted, as in the 2s bands of N, O and F, is left out, so its count can be short.", "Energies are from the valence-band top, and states are counted down to −12 eV, or −17 for K 3p and Tl 6s. A shell may have gaps between its marks, so its centre is a mean and needn't be a level. Weight in a distant band can pull a mark far out, and the centre too.", "The shares of the highest filled and the lowest empty state are means over any states that are degenerate with them. Those within 0.3 eV can differ, since a flatter band nearby can outweigh that state.", "These states are calculated without spin–orbit coupling, which would split Tl 6p.", "The remaining notes are on the crystal's structure and ground state.", "Without spin–orbit coupling, the gap in r²SCAN of a halide of Tl or Pb is typically about 10% too narrow.", "With spin–orbit coupling a gap in r²SCAN is usually too narrow, so it needn't be nearer the real one than the gap without."], "caution": "Some of these results are doubtful; see the notes after them.", "values": {"filled_shells": {"K 3p": {"electrons_per_atom": 6.0, "centre_eV": -11.69, "lower_mark_eV": -11.7, "upper_mark_eV": -11.6}, "Tl 6s": {"electrons_per_atom": 1.8, "centre_eV": -1.51, "lower_mark_eV": -5.1, "upper_mark_eV": 0.0}, "Tl 6p": {"electrons_per_atom": 0.4, "centre_eV": -3.66, "lower_mark_eV": -5.4, "upper_mark_eV": -2.4}, "Al 3p": {"electrons_per_atom": 0.5, "centre_eV": -5.4, "lower_mark_eV": -6.9, "upper_mark_eV": -3.2}, "F 2p": {"electrons_per_atom": 5.7, "centre_eV": -3.76, "lower_mark_eV": -6.2, "upper_mark_eV": -2.2}}, "shares_within_0.3_eV_of_the_valence_band_top_percent": {"Tl 6s": 56, "F 2p": 40, "Al 3p": 1, "the rest": 3}, "shares_within_0.3_eV_of_the_conduction_band_bottom_percent": {"Tl 6p": 45, "F 2p": 6, "Al 3p": 4, "Tl 6s": 1, "the rest": 45}, "shares_of_the_highest_filled_state_percent": {"Tl 6s": 56, "F 2p": 41, "Al 3p": 2, "the rest": 2}, "shares_of_the_lowest_empty_state_percent": {"Tl 6p": 57, "F 2p": 5, "the rest": 39}}, "structure": {"cell": {"a": 7.029, "c": 18.121}, "sites": [["K", "6c", 0, 0, 0.3718], ["Tl", "3a", 0, 0, 0], ["Al", "9d", 0.5, 0, 0.5], ["F", "18h", 0.1255, 0.8745, 0.1521], ["F", "18h", 0.1393, 0.8607, 0.7385]], "relaxed_in": "r²SCAN", "starting_structure": "a calculated one from the Alexandria database"}, "ground_state": {"method": "r²SCAN", "program": "our DFT code", "energy_above_hull_meV_per_atom": 34, "magnetic_order": "none"}, "notes_on_the_results": {"notes": ["The highest energy at which K 3p holds most of the states is −11.61 eV, and the next band begins 2.90 eV above that.", "The rest of the states lies in shells that aren't named, such as most elements' outer s, or in no orbital, as between the atoms. At the conduction-band bottom it is so large that the named shells are a poor description. Most metals' empty p shells aren't projected on, so their neighbours' counts and shares take in part of that weight."]}, "run_times": {"this_property": ["Our DFT code, r²SCAN single point with density of states (18 atoms, 5×5×5 k-mesh, 10×10×10 k-mesh for the density of states): 16 s on 16 vCPUs (Intel Xeon)."]}}